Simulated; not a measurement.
{"formula": "Rb2CePuS4", "space_group": "P2/m", "property": "orbital make-up of the electronic states", "method": {"name": "r²SCAN+rVV10, with Löwdin's projections of the states", "program": "our DFT code", "known_error": "In our tests on 61 crystals, our DFT code and VASP agreed within 0.05 eV on a centre and 1 point on a share nine times in ten, but another choice of orbitals often changes a share by 10 to 60% of itself, and typically moves a centre by 0.1 eV, or by 0.3 for an early metal's d and 0.7 for a metal's p."}, "notes": ["Our DFT code projects the states on free atoms' orbitals, made orthogonal by Löwdin's method, and our own script averages over energy, so counts and shares are approximate.", "The remaining notes are on the crystal's structure and ground state.", "r²SCAN leaves the 4f electron of trivalent Ce at the Fermi level, which can make an insulator a metal. A partly filled 4f shell has several states in r²SCAN, and a calculation can end in one that is up to 0.1 eV per atom above the lowest.", "A partly filled 5f shell has several states in r²SCAN, and a calculation can end in one that is up to 0.1 eV per atom above the lowest, with another gap and another ranking of the magnetic orders.", "r²SCAN puts the filled 5f levels of plutonium too high and the empty ones too low, so the real gap may be much wider than r²SCAN's.", "r²SCAN+rVV10 can choose the wrong magnetic order, or give one to a crystal that really has none."], "caution": "The crystal's structure or ground state is in some doubt; see the notes after the results.", "structure": {"cell": {"a": 7.302, "b": 4.195, "c": 7.96, "beta": 107.8}, "sites": [["Rb", "1a", 0, 0, 0], ["Rb", "1e", 0.5, 0.5, 0], ["Ce", "1f", 0, 0.5, 0.5], ["Pu", "1g", 0.5, 0, 0.5], ["S", "2m", 0.2364, 0, 0.6986], ["S", "2n", 0.272, 0.5, 0.3043]], "relaxed_in": "r²SCAN+rVV10", "starting_structure": "a calculated one from the Alexandria database"}, "values": {"filled_shells": null, "shares_of_the_band_edges_percent": null}, "ground_state": {"method": "r²SCAN+rVV10", "program": "our DFT code", "energy_above_hull_meV_per_atom": 0, "magnetic_order": "ferrimagnetic", "kind_of_order_is_decided_in_this_method": false}, "notes_on_the_results": {"notes": ["A run for this analysis departs from the ground state's: the energy differs by over 25 meV per atom. So one of the two isn't converged, or they are in different states. For that reason its figures, which follow, don't count as the crystal's values. Filled states per atom, of the shells that this analysis covers, with their centre, and in brackets their mean energies around the 10% and the 90% mark: Rb 4p, 6.0 electrons at −12.02 eV (−12.63 to −11.75); Ce 5d, 1.7 electrons at −4.50 eV (−12.83 to −2.87); Ce 4f, 0.8 electrons at −0.74 eV (−2.99 to 0.00); Pu 6d, 1.9 electrons at −5.39 eV (−13.14 to −3.03); Pu 5f, 5.3 electrons at −1.21 eV (−2.69 to −0.65); S 3p, 4.8 electrons at −3.26 eV (−4.18 to −2.52). Energies are from the valence-band top, and states are counted down to −12 eV, or −17 for Rb 4p, Ce 5d, Pu 6d and S 3p. A shell may have gaps between its marks, and a little weight in a distant band can pull either one far out. The d shells of Ce and Pu are wide enough to take in part of their neighbours' states, so their counts can be too high. The highest energy at which Rb 4p holds most of the states is −11.48 eV, and the next band begins 6.50 eV above that. In reality the 5f states of Pu are much changed by spin–orbit coupling and by correlation, which are left out, so their figures are only a rough guide.", "A run for this analysis departs from the ground state's: the energy differs by over 25 meV per atom. So one of the two isn't converged, or they are in different states. For that reason its figures, which follow, don't count as the crystal's values. States within 0.3 eV of the valence-band top: 97% Ce 4f, 1% S 3p and 1% Ce 5d. The highest filled state itself is 98% Ce 4f and 1% S 3p. States within 0.3 eV of the conduction-band bottom: 72% Pu 5f, 18% Ce 4f, 4% S 3p, 2% Pu 6d and 2% Ce 5d. The lowest empty state itself is 91% Pu 5f, 6% Ce 5d and 1% S 3p. The analysis covers only Ce 5d, Ce 4f, Pu 6d, Pu 5f and S 3p, so any other shell, such as the s of Rb, Ce and Pu, counts among the other orbitals, however large its part. The other spin's edge lies 0.54 eV below the top and 0.62 eV above the bottom. The top and the bottom have opposite spins. In reality the 5f states of Pu are much changed by spin–orbit coupling and by correlation, which are left out, so their figures are only a rough guide.", "The remaining notes are on the crystal's structure and ground state.", "The ground state's moments on plutonium are the spins alone, without the orbital moments that spin–orbit coupling brings. The real moments on plutonium, and their order, may be quite different, or they may vanish.", "The magnetic order is undecided, since the states that were compared may fill their orbitals differently.", "An earlier run with moments ended about 23 meV per atom below the ground state that is given, in a state of the electrons that the final runs didn't find again. So the crystal's energy is probably too high by about that, and the differences between its magnetic orders are in doubt."]}, "run_times": {"this_property": ["Our DFT code, r²SCAN+rVV10 single point with density of states, 2 runs (8 atoms, 832-point k-mesh for the density of states, spin-polarised): 2.5 min (140 k-points) and 4.3 min (360 k-points) on 16 vCPUs (Intel Xeon)."]}}